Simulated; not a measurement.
{"formula": "MnPt3", "space_group": "I4/mmm", "property": "magnetocrystalline anisotropy and orbital moments", "method": {"name": "r²SCAN with spin–orbit coupling, in the projected form, by second variation, summed by tetrahedra", "program": "dft", "known_error": "On 20 ferromagnetic metals in our tests, given their measured structures and orders, it had the measured easy direction for 16 and the anisotropy constant within a factor of two for 10, but another order can reverse its sign. r²SCAN has no unique form for spins that can tilt. On 60 random magnets with small cells, in the DFT code but with smearing, older PAW data and coarser k-meshes, the spin–orbit part in its multicollinear form, which we trust less, differed from the projected form's by a median of 21%, and had the other sign for 6. In the projected form, second variation came within 10% of self-consistent runs for 56 of the 58 of those that had both."}, "notes": ["With so heavy an element, second variation can be a third off a self-consistent result.", "The anisotropy is for 0 K, and includes the dipolar energy. We haven't tested the orbital moments against measurements.", "An element's sites are numbered as they come in the structure.", "The remaining notes are on the crystal's structure and ground state.", "r²SCAN can give a metal moments that are too large, or that the real one lacks, and can choose the wrong order."], "structure": {"cell": {"a": 3.916, "c": 15.664}, "sites": [["Mn", "4e", 0, 0, 0.1251], ["Pt", "4c", 0, 0.5, 0], ["Pt", "4d", 0, 0.5, 0.25], ["Pt", "4e", 0, 0, 0.3758]], "relaxed_in": "r²SCAN", "starting_structure": "a calculated one from the Alexandria database"}, "values": {"anisotropy_constant_MJ_per_m3": 7.48, "anisotropy_energy_meV_per_magnetic_atom": 2.8, "easy_axis": "c", "direction_is_clear_of_the_k_point_error": true, "orbital_moments_μB": {"spins along c": {"Mn": 0.028, "Pt1": 0.042, "Pt3": 0.017}, "spins along a": {"Mn": 0.029, "Pt1": 0.047, "Pt3": 0.032}}}, "ground_state": {"method": "r²SCAN", "program": "dft", "energy_above_hull_meV_per_atom": 22, "magnetic_order": "antiferromagnetic"}, "notes_on_the_results": {"notes": ["In the calculated order, spins are parallel out to 3.92 Å, and opposed in all of the Mn–Mn pairs at 4.79 Å and in none at 5.54 Å. The real crystal's pattern can be another.", "Spin–orbit coupling is added to the collinear state by second variation. In r²SCAN the spin moments within atomic spheres are Mn ±4.09, Pt1 ±0.30, Pt3 ±0.29 μB. The magnetic atoms are taken to be those of Mn.", "The easy axis is c. Spins at right angles to it, along a, cost 2.80 meV per magnetic atom more, so K = 7.48 MJ/m³, to within about 0.51 from the k-points and how they are summed.", "In meV per magnetic atom, the energy along a less that along c is made of +2.55 from spin–orbit coupling in second variation with smearing, +0.38 from removing the smearing and −0.13 from the dipolar fields between the atoms (without a sample's shape). Half the change in each element's spin–orbit energy is Mn −0.01, Pt +2.26. That splits what two elements cause together equally between them, and would add up to the first part if second order were exact.", "Orbital moments are means over a site's atoms, projected on orthogonalised (Löwdin) atomic orbitals, in second variation, and positive where parallel to the atom's spin.", "The dipolar part is summed over the spin density of the run without spin–orbit coupling. It leaves out each atom's field on itself, taking an atom to be all the points that lie nearest to it.", "In its projected form, r²SCAN sees the spin density only along the direction that is being tested, so a tilt of the spins away from that direction has no exchange field.", "The finest k-mesh has 5,400 points. The directions' energies are summed on it by tetrahedra, which have no smearing but converge more slowly with the k-mesh. The density, the spin and orbital moments and the elements' shares have a Gaussian smearing of 0.1 eV. The PAW data and the cutoff, of 627 eV, are the defaults of the DFT code.", "The remaining notes are on the crystal's structure and ground state.", "The crystal lies 22 meV per atom above another structure of this formula, a measured one (COD 1523341) in space group Pm-3m."]}, "run_times": {"this_property": ["r²SCAN single point (16 atoms, 200 k-points, spin-polarised): 71 s on 8 vCPUs (Intel Xeon).", "NumPy and SciPy, dipolar sum over the spin density: 14 s on 8 vCPUs (Intel Xeon).", "r²SCAN single point with force-theorem magnetic anisotropy, continued from the converged state, 2 runs (16 atoms, 200 k-points, spin-polarised): 11 min (1,600-point k-mesh for the non-self-consistent bands) and 22 min (5,400-point k-mesh for the non-self-consistent bands) on 8 vCPUs (Intel Xeon).", "Together these used 4.5 vCPU-hours."]}}